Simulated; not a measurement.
{"reaction": "ScBr → Sc + Br", "what": "Loss of Br from scandium monobromide as a radical, in the gas", "about": "Each species is calculated as one uncharged molecule in vacuum, in its lowest form found, whatever its form in a real solid, liquid or vapour. Molecules are chosen to fill series, and some have never been made.", "series": ["Loss of Br from MBr as a radical, in the gas", "Loss of X from ScX as a radical, in the gas", "Loss of Br from ScBrₙ as a radical, in the gas"], "method": {"program": "The DFT code, in Gaussian basis sets, with all electrons and scalar relativity (X2C).", "structures": "Shapes, conformers and spins were searched with the learned potential OrbMol-v2. The lowest few of each spin were then relaxed in PBE0-D3(BJ), which also gave the harmonic vibrations. That used x2c-TZVPPall on C and H, and the energies' basis on other atoms.", "energies": "Single points on those structures, each with a search for lower electronic states, in x2c-TZVPPall (quadruple zeta from K on) with added diffuse functions, and with no counterpoise correction. Open shells are unrestricted, and so is a singlet where that lowers it. Each species has the spin that is lowest in ωB97M-V, which is the main method. ωB97M(2) is a double hybrid. Its second-order term can fail badly for a partly filled d shell, above all in the first row.", "CCSD(T)": "On restricted Hartree–Fock orbitals, in x2c-TZVPPall, plus MP2's change on going to x2c-QZVPPall with added diffuse functions. Hf to Hg instead have cc-pwCVTZ-PP and cc-pwCVQZ-PP, with core potentials. The valence is correlated, with any shells just under it, and the rest is frozen. It isn't extrapolated to a complete basis. Where CCSD(T)'s reference wasn't Hartree–Fock's lowest determinant, both runs of MP2 kept that reference, by maximum overlap. ", "thermal_terms": "An ideal gas at 1 bar, of rigid rotors with PBE0-D3(BJ)'s unscaled harmonic vibrations. The entropy of modes under about 100 cm⁻¹ is damped by Grimme's formula. Only one conformer counts, so entropies and free energies of floppy molecules are rough. All the methods share these terms, and the spin–orbit shift.", "charges_and_bond_orders": "Intrinsic charges and spin populations come from the DFT code's own form of intrinsic atomic orbitals, and bond orders are Wiberg–Mayer indices in similar orbitals.", "spin_orbit_coupling": "Only degenerate radicals' first-order lowering is counted, from their PBE0 orbitals, or for a free atom from the DFT code's built-in PBE atom."}, "check_against_measurements": "This reaction counts as unchecked, as the check had too few cases like it. On 30 measured transition metals' bond enthalpies (nearly all to F, Cl or methyl, and none of them to Zr or Hf), ωB97M-V is off by a mean of 18 kJ/mol (4.8%), and passes the marks that were set beforehand.", "check_of_the_search": "Of 139 random reactions that were searched again, with 2.5 times the effort and other random starts, 0 of 263 species and 2 of 32 saddles came out over 4 kJ/mol lower. The largest fall in a barrier was 41 kJ/mol (13%). The reaction enthalpies moved by a mean of 0.1 kJ/mol (0.04%). That leaves out 1 whose repeat hadn't ended.", "doubts": ["Some of these results are doubtful; see the notes after them."], "products_less_reactants": {"enthalpy_at_298_K_kJ_per_mol": {"ωB97M-V": 362.7, "PBE0-D3(BJ)": 385.1, "r²SCAN-D4": 415.2, "ωB97M(2)": 361.5, "CCSD(T)": 371.8}, "agreement": "The 5 values agree on its sign. They span 54 kJ/mol, or 15% of ωB97M-V's.", "its_parts_kJ_per_mol": {"ωB97M-V electronic energy": 377.9, "spin–orbit shift": -16.8, "PBE0-D3(BJ) zero-point energy": -1.9, "heating to 298 K": 3.5}, "PBE0-D3(BJ)_entropy_at_298_K_J_per_mol_K": 103, "ωB97M-V_Gibbs_energy_at_1_bar_kJ_per_mol": {"298 K": 332, "500 K": 311, "700 K": 289}, "D3(BJ)_dispersion's_part_of_PBE0's_value_kJ_per_mol": 3.7}, "the_broken_bond_in_PBE0-D3(BJ)": {"ligand": "Br", "distances_Å": {"Sc–Br": 2.406}, "bond_order": 1.03, "relaxed_force_constant_N_per_m": 173, "ligand's_intrinsic_charge_e": -0.43, "ligand's_Bader_charge_e": -0.7, "electronic_energy_to_part_the_unrelaxed_fragments_kJ_per_mol": 399, "their_relaxation_afterwards_kJ_per_mol": {"the rest": 0, "the ligand": 0}}, "ceilings_on_the_rate": {"method": "A rough ceiling, as no path was searched: the equilibrium constant, times the rate at which the two products would rejoin if every collision of hard spheres 5 Å across did so, and at most kT/h. A barrier to rejoining, a change of spin or the need to line up makes the real rate lower, perhaps by powers of ten. It's the forward rate alone, in the high-pressure limit, so a small molecule at a reactor's pressure can be far slower, and a surface far faster. The rates aren't checked against measurements, and an error of 10 kJ/mol changes one 8-fold at 300 °C. The methods share their entropies, whose error can be tenfold too, and isn't in the spread.", "200 °C": {"log10_of_the_rate_per_s": {"ωB97M-V": -24.8, "PBE0-D3(BJ)": -27.2, "r²SCAN-D4": -30.6, "ωB97M(2)": -24.6, "CCSD(T)": -25.8}, "spread_across_methods_in_powers_of_ten": 5.9, "in_ωB97M-V": {"set_by": "the products' parting", "ΔH_kJ_per_mol": 364, "log10_of_the_prefactor_of_exp(−ΔH/RT)_per_s": 15.4}}, "300 °C": {"log10_of_the_rate_per_s": {"ωB97M-V": -17.8, "PBE0-D3(BJ)": -19.8, "r²SCAN-D4": -22.6, "ωB97M(2)": -17.7, "CCSD(T)": -18.6}, "spread_across_methods_in_powers_of_ten": 4.9, "in_ωB97M-V": {"set_by": "the products' parting", "ΔH_kJ_per_mol": 364, "log10_of_the_prefactor_of_exp(−ΔH/RT)_per_s": 15.4}}, "400 °C": {"log10_of_the_rate_per_s": {"ωB97M-V": -12.9, "PBE0-D3(BJ)": -14.6, "r²SCAN-D4": -17.0, "ωB97M(2)": -12.8, "CCSD(T)": -13.6}, "spread_across_methods_in_powers_of_ten": 4.2, "in_ωB97M-V": {"set_by": "the products' parting", "ΔH_kJ_per_mol": 365, "log10_of_the_prefactor_of_exp(−ΔH/RT)_per_s": 15.4}}}, "species": [{"species": "ScBr", "name": "scandium monobromide", "formula": "BrSc", "spin": "singlet", "⟨S²⟩_in_ωB97M-V": 0.445, "spins_tried": ["singlet", "triplet"], "electronic_energies_of_other_low_spins_over_this_one_kJ_per_mol": {"triplet": {"ωB97M-V": 4.6, "PBE0-D3(BJ)": -11.7, "r²SCAN-D4": -8.8, "ωB97M(2)": -6.5}}, "starts_relaxed": {"by the learned potential": 18, "by DFT, until clearly higher": 2}, "in_PBE0-D3(BJ)": {"bonds_to_the_centre": [{"ligand": "Br", "count": 1, "distances_Å": {"Sc–Br": 2.406}, "bond_order": 1.03, "relaxed_force_constant_N_per_m": 173, "ligand's_intrinsic_charge_e": -0.43}], "centre's_charge_e": {"intrinsic": 0.43, "Bader": 0.7}, "centre's_intrinsic_spin_population": 0.0, "dipole_moment_D": 3.66, "highest_filled_level_eV": -4.97, "orbital_gap_eV": 2.8, "zero_point_energy_kJ_per_mol": 1.9, "entropy_at_298_K_J_per_mol_K": 246, "strongest_harmonic_infrared_bands_[cm⁻¹,km/mol]": [[320, 48]], "atoms_Å": "Sc 0.000 0.000 0.000; Br 0.067 0.893 2.233"}}, {"species": "Sc", "name": "scandium atom", "formula": "Sc", "spin": "doublet", "⟨S²⟩_in_ωB97M-V": 0.754, "spins_tried": ["doublet", "quartet"], "in_PBE0-D3(BJ)": {"centre's_intrinsic_spin_population": 1.0, "dipole_moment_D": 0.0, "highest_filled_level_eV": -4.58, "orbital_gap_eV": 2.91, "zero_point_energy_kJ_per_mol": 0.0, "entropy_at_298_K_J_per_mol_K": 175, "atoms_Å": "Sc 0.000 0.000 0.000"}}, {"species": "Br", "name": "bromine atom", "formula": "Br", "smiles": "[Br]", "spin": "doublet", "⟨S²⟩_in_ωB97M-V": 0.752}], "notes_on_the_results": {"doubts": ["In ωB97M-V, ScBr is a mixture of spins (⟨S²⟩ is 0.44, against 0.00 for a pure singlet), and its energy isn't corrected for that.", "The methods disagree on the spin of ScBr: the triplet is lower in PBE0-D3(BJ) and r²SCAN-D4 and ωB97M(2). Every value is for the singlet.", "The DFT code warned of Sc in CCSD(T) (reference not lowest), so that method's value is less sure."]}, "run_times": ["search over shapes, conformers and spins, with the learned potential OrbMol-v2 (2 atoms): 11 s on 4 vCPUs (AMD EPYC).", "PBE0-D3(BJ) relaxations and vibrations, in the DFT code, 3 runs (1 to 2 atoms): 7 to 230 s each on 4 vCPUs (AMD EPYC, Intel Xeon).", "single points in four functionals, with PBE0's charges and bond orders, in the DFT code, 4 runs (1 to 2 atoms): 12 to 138 s each on 4 vCPUs (AMD EPYC, Intel Xeon).", "CCSD(T) in a triple-zeta basis, and MP2 in a quadruple-zeta one, in the DFT code, 4 runs (1 to 2 atoms): 4 to 19 s each on 4 vCPUs (AMD EPYC).", "PBE0-D3(BJ) single points of the two unrelaxed fragments, in the DFT code (1 atoms): 11 s on 4 vCPUs (AMD EPYC)."]}